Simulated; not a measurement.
{"fragment": "CH", "formula": "CH", "face": "Mo(321)", "about": "Part of a network of reactions for the thermal atomic layer deposition of Mo on itself. The slab was cut from the crystal at rev-vdW-DF2's lattice (a = 3.149 Å), and is 8.2 Å thick, with its lowest 45% of atoms held. It has narrow (110) terraces, between close-packed steps. In rev-vdW-DF2's tests of this slab with Cl, CO and an adatom, a finer k-mesh than the energies' moved an energy of adsorption by up to 0.02 eV (0.9%), a wider cell (where the site was the same) by 0.010 eV (0.5%), and more held layers by 0.007 eV (0.4%), where the percentages are of those energies' mean size.", "method": "Plane-wave PAW DFT. rev-vdW-DF2 made the structures and vibrations, from starts that learned potentials proposed, and r²SCAN+rVV10, optB88-vdW and RPBE are single points on those structures. optB88-vdW is close kin to rev-vdW-DF2, so their agreement shows little, and RPBE has no dispersion, so it binds large fragments too weakly. A star marks what is adsorbed. Each fragment is alone in its cell on a clean face, where a film that grows is crowded and rough. Energies are electronic, with no zero-point energy unless they say so. The slab is Mo66, with its lowest 30 atoms held, in a cell of 1.11 nm² by 22.5 Å, with a dipole correction. Its k-mesh is 2×2 shifted for structures and 3×3 for energies, which are extrapolated from a Gaussian smearing of 0.2 eV. Each energy had a search for lower electronic states. rev-vdW-DF2's also tested for a magnet, and the other methods have spin only where it found one. Free molecules and solids were relaxed in rev-vdW-DF2 too, in cells and meshes of their own, and each method has one cutoff for them and the slab. Atoms count as bonded within 1.22 times the sum of their covalent radii plus 0.1 Å, and hollows of different stacking aren't told apart. Wavenumbers are with the slab held still, so by the reduced mass the stretch of a bond to one of its atoms is too low, by up to about half where that atom is much the lighter.", "search": "The learned potential PET-MAD relaxed 32 starts, which were made by docking it at random sites. It then tried 16 changes to the lowest. Another learned potential relaxed 48 more starts. DFT relaxed 2 of the proposed structures.", "known_errors": ["Against 9 binding energies of H, O and small molecules on Ru, Rh and Ir, derived from measurements, the mean absolute error was 0.33 eV (29% of the mean size) in rev-vdW-DF2, 0.49 (43%) in r²SCAN+rVV10, 0.33 (29%) in optB88-vdW and 0.29 (25%) in RPBE. In rev-vdW-DF2, all of them were too strong. RPBE's error is mostly that of NH₃ and two alkanes, which it binds too weakly or not at all. In rev-vdW-DF2, 7 differences between them of over 0.2 eV (0.61 on average) were 25% off, and 100% had the right sign. So rev-vdW-DF2 missed our pass mark (0.2 eV and 25%, with differences under 50% off and 85% right in sign). Trends between faces are barely tested. No measured case had a halogen, a precursor or a large ligand, or was on Mo or a compound.", "A random 75 early fragments were searched again, about three times as hard and from another seed. In rev-vdW-DF2 that found a state over 0.1 eV lower (3% of a mean formation energy) in 6 of them, by at most 0.8 eV. The larger ones among them had had about 50 to 65 starts on PET-MAD, where later ones have 112."], "formation_energy_eV": {"reaction": "CH4(g) → CH* + 1.5 H2(g)", "rev-vdW-DF2": 0.41, "r²SCAN+rVV10": 0.45, "optB88-vdW": 0.47, "RPBE": 0.86, "range": "0.45 eV, 82% of their mean size (0.06 eV without RPBE)", "signs": "agree"}, "in_rev-vdW-DF2": {"bonded": "C to 4 Mo", "bonds_to_the_slab_Å": {"C1–Mo(s)": [2.19, 2.19, 2.19, 2.24]}, "own_bonds_Å": {"C1–H2": 1.11}, "bader_charge_e": -1.01, "bader_charges_e": {"C1": -1.06, "H2": 0.05}, "work_function_eV": {"clean": 4.45, "with_it": 4.38}, "d_band_centre_of_the_bonded_atoms_when_clean_eV": -0.2, "largest_move_of_a_slab_atom_Å": 0.13, "wavenumbers_cm-1": "302 372 461 488 640 2891", "poses_and_their_eV_above_it_on_the_structures_mesh": [["C to 4 Mo", 0.0], ["C to 4 Mo", 0.17]], "structure_Å": "C1 0.00 0.00 0.16; H2 0.11 0.12 1.26; Mo(s) -1.29 0.72 -1.45; Mo(s) 0.81 -1.22 -1.47; Mo(s) 1.62 1.20 -0.68; Mo(s) -1.21 -1.88 0.01"}, "run_times": ["a search for a fragment's poses with the learned potential PET-MAD (68 atoms): 84 s on 16 vCPUs (Intel Xeon).", "relaxations with a learned potential, and not DFT (68 atoms): 6 s on one shared H100.", "rev-vdW-DF2 relaxation of a slab, 3 runs (66 to 68 atoms): 29 to 154 s each on 16 vCPUs (AMD EPYC, Intel Xeon).", "rev-vdW-DF2 single point on a slab, with a search for lower electronic states, 3 runs (66 to 68 atoms): 15 to 934 s each on 16 vCPUs (AMD EPYC, Intel Xeon).", "r²SCAN+rVV10 single point on a slab, with a search for lower electronic states, 2 runs (66 to 68 atoms): 109 to 314 s each on 16 vCPUs (AMD EPYC, Intel Xeon).", "optB88-vdW single point on a slab, with a search for lower electronic states, 2 runs (66 to 68 atoms): 31 to 51 s each on 16 vCPUs (AMD EPYC).", "RPBE single point on a slab, with a search for lower electronic states, 2 runs (66 to 68 atoms): 29 to 42 s each on 16 vCPUs (AMD EPYC).", "rev-vdW-DF2 force constants of an adsorbate by finite differences in the DFT code (68 atoms): 145 s on 16 vCPUs (AMD EPYC)."]}